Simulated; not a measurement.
{"formula": "InZr3F15", "space_group": "R-3c", "property": "refractive index and optical absorption", "method": {"name": "r²SCAN by independent particles, moved to HSE06's gap, without excitons, local fields, phonons or spin–orbit coupling", "program": "dft", "known_error": "In our tests on 54 crystals with direct gaps over 1.2 eV, it missed the refractive index measured below the gap by 3% on average, while Abbe numbers were about a quarter too high, and absorption near the edge was often only half the measured."}, "notes": ["The onsets rest on HSE06's gap, which is too narrow in such halides, and leave out excitons, which lower a real edge and so take back part of that error. In our tests on five, that gap lay from 1.5 eV under the measured edge of absorption to 0.3 above it.", "The remaining notes are on the crystal's structure and ground state.", "The gap of a halide in r²SCAN is typically 25 to 35% too narrow, by our tests."], "structure": {"cell": {"a": 12.125, "c": 11.135}, "sites": [["In", "6a", 0, 0, 0.25], ["Zr", "18e", 0.4304, 0, 0.25], ["F", "18e", 0.7119, 0, 0.25], ["F", "36f", 0.0513, 0.4753, 0.6236], ["F", "36f", 0.0761, 0.1593, 0.1393]], "relaxed_in": "r²SCAN", "starting_structure": "a calculated one from the Materials Project"}, "values": {"refractive_index_at_long_wavelengths": 1.57, "electronic_permittivity": 2.48, "refractive_index_at_589_nm": 1.58, "refractive_index_at_589_nm_by_polarisation": {"across c": 1.58, "along c": 1.59}, "birefringence_at_long_wavelengths": 0.002, "birefringence_at_589_nm": 0.002, "abbe_number": 76, "onset_of_direct_absorption_at_1_per_μm_eV": 7.99, "onset_above_band_gap_eV": 0.04, "onset_of_direct_absorption_at_10_per_μm_eV": 8.31, "direct_absorption_at_589_nm_per_μm": 0, "efficiency_of_an_ideal_solar_cell_0.5_μm_thick_by_direct_absorption_percent": 0.0}, "ground_state": {"method": "r²SCAN", "program": "dft", "energy_above_hull_meV_per_atom": 0, "magnetic_order": "none"}, "notes_on_the_results": {"notes": ["Every transition is moved up by 1.60 eV, which makes the least direct gap 7.95 eV, as in HSE06. That is also its band gap.", "The transition across r²SCAN's least direct gap, at Γ, is weak: its Kane energy 2|p|²/m is 0.04 eV, as a mean over polarisations (0.06 across c and 0.00 along c). That is summed over the 2 transitions within about 0.03 eV of the lowest. The first transition at that point whose mean Kane energy is 1 eV or more lies 0.74 eV higher.", "Some polarisation reaches 1 per μm at 7.98 eV, and at 8.06 eV all of them do, a spread of 0.09 eV. By axis, it is first reached at 7.98 eV across c and 8.06 eV along c.", "Up to 15 eV, the mean ε₂, smoothed by 0.1 eV, has peaks of 3.5 at 11.0 eV and 3.8 at 11.9 eV."]}, "run_times": {"this_property": ["HSE06 single point with band energies (38 atoms, 3×3×3 k-mesh, bands at 4 k-points): 58 s on 16 vCPUs (AMD EPYC).", "r²SCAN single point with independent-particle optics (38 atoms, 54 k-points, 296 bands, k·p interpolation between the k-points): 2.0 min on 4 vCPUs (AMD EPYC).", "r²SCAN single point with independent-particle optics (38 atoms, 54 k-points, 1 k-point for the optics, 104 empty bands): 56 s on 4 vCPUs (AMD EPYC).", "Together these used 27 vCPU-minutes."]}}